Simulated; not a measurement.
{"formula": "FeAuO3", "space_group": "C2/m", "property": "electric field gradients and quadrupole couplings", "method": {"name": "r²SCAN+U (U = 2.5 eV on Fe)", "program": "dft", "known_error": "These runs use the DFT code's usual PAW data, as the ground state did."}, "notes": ["The gradients are for atoms at rest. Vzz is the tensor's principal value of largest size. A coupling is the size of eQVzz/h, for the isotope's tabulated quadrupole moment Q (Stone, IAEA, INDC(NDS)-0833, 2021). A site's number counts its element's sites in the structure's order.", "Spin–orbit coupling is left out, which can move the gradients at and beside Au. In our tests it moved some heavy elements' by next to nothing, and Bi's in Bi₂Se₃ by over half.", "The gradients are those of the magnetic state, whose order, uneven filling of the orbitals or slight distortion can give a site a gradient or an asymmetry that the structure's symmetry forbids. Where it makes a site's atoms differ, the largest is given. An NQR line leaves out the hyperfine field of that order, which would split it.", "The remaining notes are on the crystal's structure and ground state.", "In our tests on oxides, the gap in r²SCAN with a U missed measured ones by 0.5 eV on average, and was about as often too wide as too narrow.", "r²SCAN+U can choose the wrong magnetic order, or give one to a crystal that really has none."], "caution": "Some of these results are doubtful; see the notes after them.", "values": {"sites": {"Fe": {"Vzz_1e21_V_per_m2": 4.46, "asymmetry": 0.94}, "Au": {"Vzz_1e21_V_per_m2": -5.85, "asymmetry": 0.6, "Vzz_axis": "along b", "isotope": "197Au", "quadrupole_coupling_size_MHz": 77.4, "highest_NQR_line_MHz": 40.9}, "O1": {"Vzz_1e21_V_per_m2": -13.9, "asymmetry": 0.23, "isotope": "17O", "quadrupole_coupling_size_MHz": 8.63, "highest_NQR_line_MHz": 2.56}, "O2": {"Vzz_1e21_V_per_m2": 12.5, "asymmetry": 0.71, "isotope": "17O", "quadrupole_coupling_size_MHz": 7.73, "highest_NQR_line_MHz": 2.14}}}, "structure": {"cell": {"a": 10.151, "b": 8.371, "c": 3.003, "beta": 102.91}, "sites": [["Fe", "4i", 0.1778, 0, 0.7024], ["Au", "4g", 0, 0.3161, 0], ["O", "4i", 0.3704, 0, 0.8239], ["O", "8j", 0.1381, 0.1477, 0.1699]], "relaxed_in": "r²SCAN+U (U = 2.5 eV on Fe)", "starting_structure": "a calculated one from the Alexandria database"}, "ground_state": {"method": "r²SCAN+U", "program": "dft", "energy_above_hull_meV_per_atom": 118, "magnetic_order": "antiferromagnetic"}, "notes_on_the_results": {"notes": ["By Löwdin's projections in the DFT code, Au's d orbitals hold 8.97 electrons, and dxy + dx²−y² − (dxz + dyz)/2 − dz² is +0.38, with z along the axis of Vzz. These counts move charge from anions to cations, so they compare only between sites with like neighbours, and to about 0.03 electron. A positive imbalance makes Vzz more positive, but uneven p orbitals, which aren't counted, often outweigh it.", "The gradient at Au is less sure than the known error says. Those of linear gold(I) were 11 to 38% too small, and those of square-planar gold(III) up to 1.9 mm/s off, most of all where the measured one is near zero.", "Where the asymmetry is near 1, Vzz's sign and axis say little."]}, "run_times": {"this_property": ["r²SCAN+U single point with electric field gradients (20 atoms, 144 k-points, spin-polarised): 87 s on 4 vCPUs (Intel Xeon).", "r²SCAN+U single point (20 atoms, 144 k-points, spin-polarised): 34 s on 16 vCPUs (AMD EPYC).", "Together these used 15 vCPU-minutes."]}}